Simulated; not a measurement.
{"property": "adsorption energy", "adsorbate": "AlCl3", "adsorbate_name": "aluminium trichloride", "adsorbate_formula": "AlCl3", "surface": "bare tetragonal SrTiO₃(001), TiO₂-ended", "series": ["Adsorption of the methylaluminium chlorides on bare tetragonal SrTiO₃(001), TiO₂-ended, changing the number of Cl", "Adsorption of compounds of Al on bare tetragonal SrTiO₃(001), TiO₂-ended, changing the ligands", "Adsorption of AlCl3 on bare TiO₂ and SrTiO₃, changing the form and face"], "definition": "The energy of the slab with one adsorbate, less those of the relaxed clean slab and the free adsorbate, so that a negative one means binding. It has no zero-point, thermal or spin–orbit term.", "method": "Plane-wave PAW DFT, with a dipole correction and Gaussian smearing of 0.01 eV, extrapolated to none. r²SCAN+rVV10 relaxed the slabs at a cutoff of 570 eV with a shifted 2×2 mesh. rev-vdW-DF2, RPBE-D3, HSE06-D3 and ωB97M-V are self-consistent single points on those structures, at 510 eV (570 for ωB97M-V). D3 is the dftd3 library's, with zero damping for RPBE and Becke–Johnson damping for HSE06. The free adsorbate is in a box, at Γ. The DFT code's cutoffs are the middle of a smooth edge, and its single points have its search for lower electronic states. The slab's runs have no spin, and that with the adsorbate was tested for a magnetic state.", "slab": "The slab was cut from the bulk crystal, with 5 planes, of which the lowest 2 are held. Its back is bare and relaxed. Its cell has 24 Ti, 64 O and 16 Sr, and one adsorbate on one side, which is 0.83 per nm².", "search": "The learned potential PET-MAD with D3 and another learned potential proposed poses from 208 starts and 48 further moves. DFT took a few steps in 9 trials, and went on to relax 3. The search was for the whole molecule, and didn't look for its reactions, whose products may lie much lower. Starts were put in contact, so a barrier may lie between the gas and a structure here.", "known_errors": "Against 25 measured energies of small molecules on bare MgO, TiO₂ and ZnO, r²SCAN+rVV10 passed our check. It missed them by 0.12 eV on average (20% of their mean), always binding too strongly, and changes between like cases by 0.08 eV (23%). The other methods' errors in the energies were 9% in rev-vdW-DF2, 17% in RPBE-D3, 24% in HSE06-D3 and 19% in ωB97M-V. None of those adsorbates had Al or Cl, so this case counts as unchecked. In 76 adsorptions of molecules on silicon and, less often, its oxide and nitride, mostly weak ones, the mean differences from our values corrected to CCSD(T) were 8% (0.05 eV) for r²SCAN+rVV10, 10% for rev-vdW-DF2, 12% for ωB97M-V, 15% for RPBE-D3 and 17% for HSE06-D3. In 70 random cases, two searches that were at least as thorough as this one differed by over 0.05 eV in five (by up to 1.2 eV, or about 50%), and in a sixth only one of them found a minimum with the molecule whole. So a lower structure is missed in a few per cent or more. In 25 cases, 1.3 to 2 times the area moved the energy by 0.02 eV on average (1%), and 0.19 at most. In 27 cases on nine crystalline faces, a slab half as thick again moved it by 0.01 eV on average (1%) and 0.08 at most, but on rutile TiO₂(110) the thickness moved it by up to 0.3 eV (12%).", "notes": ["This slab is the plain cut of the crystal's low-temperature form, and leaves out any reconstruction of the real face.", "The energies count from a single molecule, but its vapour can be largely dimers or larger clusters, from which it would bind less strongly."], "doubts": ["Some of these results are doubtful; see the notes after them."], "adsorption_energy_eV": {"r²SCAN+rVV10": -4.03, "rev-vdW-DF2": -3.55, "RPBE-D3": -3.31, "HSE06-D3": -4.42, "ωB97M-V": -4.16}, "agreement": "The 5 functionals agree on the sign. They span 1.11 eV, or 28% of r²SCAN+rVV10's value.", "the_same_from_half_of_Al2Cl6_eV": {"r²SCAN+rVV10": -3.31, "rev-vdW-DF2": -2.91, "RPBE-D3": -2.74, "HSE06-D3": -3.71, "ωB97M-V": -3.48}, "in_r²SCAN+rVV10": {"geometry": {"about": "A bond here is a distance within 0.4 Å of the sum of two covalent radii, or 0.3 Å with H.", "binding": "3 of its Cl are each bonded to 1 Ti of the surface; its Al is bonded to 3 O of the surface.", "bonds_to_the_surface": {"adsorbate Cl (which had bonds to 1 Al) to surface Ti (which had bonds to 5 O)": {"ang": [2.36, 2.42, 2.74], "bond_index_ICOBI": [0.58, 0.52, 0.26]}, "adsorbate Al (which had bonds to 3 Cl) to surface O (which had bonds to 2 Sr and 2 Ti)": {"ang": [1.87, 1.89, 1.91], "bond_index_ICOBI": [0.5, 0.43, 0.44]}}, "height_of_its_lowest_Al_over_the_outermost_O_and_Ti_ang": 1.16, "its_most_changed_bonds_free_and_adsorbed_ang": {"Al–Cl": [[2.066, 2.485], [2.066, 2.447], [2.066, 2.28]]}, "angles_free_and_adsorbed_deg": {"at its bonded Al": [[120.0, 120.0, 120.0], [86.2, 90.3, 104.7]]}, "largest_move_in_the_slab_but_for_H_ang": {"O": 0.56}, "shortest_distance_to_its_periodic_images_ang": 7.33}, "parts_of_the_energy_eV": {"straining_the_slab": 2.65, "straining_the_adsorbate": 3.9, "joining_the_two_in_those_shapes": -10.58}, "rVV10's_term_within_the_whole_eV": -0.48, "bader_charges_e": {"net_on_the_adsorbate's_atoms": 0.33, "at_its_closest_bonds_before_and_after": {"adsorbate Al (which had bonds to 3 Cl)": [2.44, 2.54], "surface O (which had bonds to 2 Sr and 2 Ti)": [-1.25, -1.43], "adsorbate Cl (which had bonds to 1 Al)": [-0.81, -0.7], "surface Ti (which had bonds to 5 O)": [2.29, 2.28]}}, "dipole_of_the_free_adsorbate_debye": 0.0, "shift_of_the_vacuum_level_on_adsorption_eV": 1.16, "vibrations": {"about": "Harmonic and unscaled. The slab is fixed but for atoms bonded to the adsorbate (unless 6.5 or more times as heavy as their partner), so some modes are partly the slab's. The zero-point change is with all of it fixed. The adsorbed list has only modes with over 12% of their kinetic energy on the adsorbate, so it may lack the Al–O stretching against the surface, in which mostly the slab's lighter atom moves. Modes against the surface are rough, and those under 100 cm⁻¹ aren't listed.", "free_per_cm": [626, 624, 385, 200, 146, 145], "adsorbed_per_cm": [547, 510, 479, 389, 372, 369, 359, 347, 318, 302, 288, 265, 254, 221, 204, 197, 180, 164, 145, 118, 102], "change_of_zero_point_energy_on_adsorption_eV": 0.04}, "structure": {"about": "In Å, from the slab's nearest atom, with z along the outward normal.", "cell_ang": [[11.005, 0.0, 0.0], [0.0, 11.005, 0.0], [0.0, 0.0, 29.0]], "adsorbate": ["Al 0.65 1.50 0.90", "Cl 0.89 3.64 2.15", "Cl -1.40 1.17 2.20", "Cl 2.29 0.56 2.17"], "nearest_atoms_of_the_slab": ["O 0.00 0.00 0.00", "O -0.47 2.52 -0.23", "O 2.04 2.22 -0.20", "Ti 0.81 4.11 -0.17", "Ti -2.07 1.20 -0.13", "Ti 3.53 0.97 -0.24", "O 2.46 -0.41 -0.59", "Sr 0.83 1.13 -2.20", "O 2.30 5.21 -0.32", "O -0.47 5.37 -0.30", "O -3.14 -0.27 -0.27", "O -3.30 2.50 -0.27", "Ti 0.84 -1.68 -0.33", "O 5.12 -0.16 -0.16"]}}, "orbital_levels_from_the_vacuum_eV": {"about": "A thin slab's edges differ from a thick crystal's, and may be those of either face. An empty level within 1.2 eV of the vacuum is left out.", "r²SCAN+rVV10": {"clean_slab_over_the_whole_zone": {"highest_filled": -5.5, "lowest_empty": -3.78}, "free_adsorbate": {"highest_filled": -8.32, "lowest_empty": -1.8}, "clean_slab_on_the_mesh": {"highest_filled": -5.65, "lowest_empty": -3.76}, "with_the_adsorbate_on_the_mesh": {"highest_filled": -6.82, "lowest_empty": -4.95, "shares_of_those_on_the_adsorbate": [0.0, 0.0]}}, "HSE06": {"clean_slab_over_the_whole_zone": {"highest_filled": -6.16, "lowest_empty": -3.3}, "free_adsorbate": {"highest_filled": -9.01, "lowest_empty": -1.85}, "clean_slab_on_the_mesh": {"highest_filled": -6.31, "lowest_empty": -3.28}, "with_the_adsorbate_on_the_mesh": {"highest_filled": -7.54, "lowest_empty": -4.51, "shares_of_those_on_the_adsorbate": [0.0, 0.0]}}}, "notes_on_the_results": {"doubts": ["It counts as whole, but has 2 Al–Cl bonds stretched by over 18%, and so has gone part of the way to a reaction."]}, "runs_below": "They are those on the slab with its adsorbate, and any that ran out of memory. The references' had like inputs, and are left out with their warnings. The first steps were stopped after six on purpose, which the DFT code can call a failure.", "run_times": ["relaxations with a learned potential, and not DFT (108 atoms): 33 s on one shared H100.", "search for poses with the learned potential PET-MAD-S 1.6.0 and D3 (108 atoms): 1,298 s on 16 vCPUs (AMD EPYC).", "r²SCAN+rVV10 first steps from several poses in the DFT code, 3 runs (108 atoms): 145 to 618 s each on 8 vCPUs (AMD EPYC).", "r²SCAN+rVV10 relaxation, 3 runs (108 atoms): 142 to 312 s each on 8 vCPUs (AMD EPYC).", "r²SCAN+rVV10 forces at displaced structures, for vibrations, in the DFT code (108 atoms): 11,299 s on 8 vCPUs (Intel Xeon).", "r²SCAN+rVV10 single point (108 atoms): 333 s on 16 vCPUs (AMD EPYC).", "rev-vdW-DF2 and RPBE single points (108 atoms): 100 s on 8 vCPUs (AMD EPYC).", "run in the DFT code that needed more memory, 4 runs: 543 to 1,426 s each on 8 vCPUs (AMD EPYC).", "HSE06 single point (108 atoms): 888 s on 16 vCPUs (Intel Xeon).", "ωB97M-V single point (108 atoms): 9,920 s on 16 vCPUs (Intel Xeon)."]}